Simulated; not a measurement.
{"formula": "PtAu5Zn8", "space_group": "I-4", "property": "relaxed structure and formation energy", "method": {"name": "r²SCAN", "program": "dft", "known_error": "On alloys and other crystals with few anions or none in our tests, it missed measured formation enthalpies by 0.05 eV per atom and volumes by 1.5% on average. Its competing phases and elements may have used any of our builds. Put on one zero, their energies agreed within 0.13 meV per atom in nine of ten, but about one magnetic run in fifty ended in another state."}, "notes": ["A learned potential took the relaxation's first steps, and DFT finished it. No distortion of lower symmetry was looked for, except any that an order of spins or orbitals brings, so the crystal may be unstable against one.", "The values with spin–orbit coupling rest on a further run, with no atom moved. All the others leave it out.", "The hull is built from a list of measured and predicted phases of these elements, in the same method. Most of those were relaxed by a learned potential and then loosely by DFT, which in a few left the potential's cell as it was.", "In our tests the cohesive energies of 22 transition metals missed by 0.4 eV per atom on average, and a compound carries its elements' errors in proportion.", "The states at the Fermi level are averaged over about 0.1 eV.", "A label such as Au1 counts that element's sites, in the structure's order.", "The formation energy is relative to fcc Pt, fcc Au and hcp Zn.", "Our list of phases has no other structure of this formula, so none was compared."], "values": {"formation_energy_eV_per_atom": -0.209, "energy_above_hull_meV_per_atom": 82, "cohesive_energy_eV_per_atom": 2.68, "band_gap_eV": 0.0, "states_at_fermi_level_per_eV_per_atom": 0.29, "unenhanced_sommerfeld_coefficient_mJ_per_K2_per_mol_of_atoms": 0.68, "density_g_per_cm3": 12.44, "volume_Å3_per_atom": 16.23, "magnetic_order": "none", "formation_energy_with_spin_orbit_eV_per_atom": -0.206, "band_gap_with_spin_orbit_eV": 0.0, "states_at_fermi_level_with_spin_orbit_per_eV_per_atom": 0.29, "dimensions_of_bonding": 3, "is_polar": false, "nearest_neighbours_Å": {"Pt–Zn": 2.55, "Au–Zn": 2.58}, "neighbours": {"Pt": "8 Zn (4 at 2.55 and 4 at 2.58 Å) [distorted triangular dodecahedron]", "Au1": "8 Zn (4 at 2.58 and 4 at 3.04 Å)", "Au2": "8 Zn at 2.63 to 2.86 Å and 2 Au at 3.02 Å", "Zn1": "1 Pt at 2.58 Å, 5 Au at 2.63 to 3.04 Å and 4 Zn at 2.78 to 3.01 Å", "Zn2": "1 Pt at 2.55 Å, 5 Au at 2.58 to 2.75 Å and 4 Zn at 2.82 to 3.01 Å"}, "shortest_distances_of_other_pairs_Å": {"Pt–Au": 3.58}, "lowest_mixture_of_other_formulas": [{"formula": "AuZn", "space_group": "P2_13", "share_of_atoms": 0.714, "formation_energy_eV_per_atom": -0.232, "structure_is_by_analogy": true}, {"formula": "PtZn3", "space_group": "I4/mmm", "share_of_atoms": 0.286, "formation_energy_eV_per_atom": -0.441, "structure_is_from": "the Materials Project"}], "energy_above_that_mixture_meV_per_atom": 82}, "structure": {"cell": {"a": 7.446, "c": 8.198}, "sites": [["Pt", "2a", 0, 0, 0], ["Au", "2c", 0, 0.5, 0.25], ["Au", "8g", 0.1203, 0.2221, 0.5877], ["Zn", "8g", 0.0711, 0.3274, 0.9205], ["Zn", "8g", 0.0958, 0.1678, 0.2572]], "relaxed_in": "r²SCAN", "before_relaxation": {"source": "a calculated one from the Alexandria database", "space_group": "I-4", "cell": {"a": 7.716, "c": 7.92}, "sites": [["Pt", "2a", 0, 0, 0], ["Au", "2c", 0, 0.5, 0.25], ["Au", "8g", 0.1155, 0.2242, 0.5954], ["Zn", "8g", 0.0695, 0.3276, 0.9307], ["Zn", "8g", 0.0964, 0.1724, 0.2596]]}}, "notes_on_the_results": {"notes": ["The AuZn in the mixture lies 10 meV per atom below a measured form, which is in space group Pm-3m (COD 1510322).", "No lower state came from starting with parallel spins."]}, "run_times": {"relaxation_and_ground_state": ["The learned potential PET-MAD, first guess at the structure, which DFT may not use (14 atoms): 6 s on 4 vCPUs (AMD EPYC).", "r²SCAN single point, 2 runs (14 atoms): 27 s (192 k-points, light settings) and 32 s (45 k-points, spin-polarised) on 4 vCPUs (Intel Xeon).", "r²SCAN single point, 3 runs (14 atoms): from 12 s to 16 s (both of those: 192 k-points, spin-polarised, light settings) on 16 vCPUs (Intel Xeon), summing to 40 s.", "r²SCAN relaxation (14 atoms, 192 k-points, 10 steps): 25 s on 16 vCPUs (Intel Xeon).", "r²SCAN single point with band energies (14 atoms, 192 k-points, bands at 149 k-points): 19 s on 16 vCPUs (Intel Xeon).", "r²SCAN single point with density of states (14 atoms, 108 k-points, 864-point k-mesh for the density of states): 15 s on 16 vCPUs (Intel Xeon).", "r²SCAN+SOC single point with density of states (14 atoms, 108 k-points, 864-point k-mesh for the density of states): 75 s on 16 vCPUs (Intel Xeon).", "Together these used 51 vCPU-minutes."]}}